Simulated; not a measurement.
{"formula": "LuAgS2", "space_group": "I4_1/amd", "property": "refractive index and optical absorption", "method": {"name": "r²SCAN by independent particles, moved to HSE06's gap, without excitons, local fields, phonons or spin–orbit coupling", "program": "dft", "known_error": "In our tests on 54 crystals with direct gaps over 1.2 eV, it missed the refractive index measured below the gap by 3% on average, while Abbe numbers were about a quarter too high, and absorption near the edge was often only half the measured."}, "notes": ["The onsets share the error of HSE06's gap. In our tests on 80 compounds of Cu or Ag, HSE06 missed the measured gap by 0.35 eV on average, and was usually too narrow.", "The remaining notes are on the crystal's structure and ground state.", "r²SCAN puts Cu's and Ag's filled d levels too high, so such a compound's gap is typically 0.6 to 1.1 eV too narrow, and can close."], "caution": "Some of these results are doubtful; see the notes after them.", "structure": {"origin_choice": 2, "cell": {"a": 5.347, "c": 11.778}, "sites": [["Ag", "4a", 0, 0.75, 0.125], ["Lu", "4b", 0, 0.25, 0.375], ["S", "8e", 0, 0.25, 0.1479]], "relaxed_in": "r²SCAN", "starting_structure": "a calculated one from the Materials Project"}, "values": {"refractive_index_at_long_wavelengths": 2.59, "electronic_permittivity": 6.71, "refractive_index_at_589_nm": 2.76, "refractive_index_at_589_nm_by_polarisation": {"across c": 2.82, "along c": 2.63}, "birefringence_at_long_wavelengths": 0.144, "birefringence_at_589_nm": 0.184, "abbe_number": null, "onset_of_direct_absorption_at_1_per_μm_eV": 3.52, "onset_above_band_gap_eV": 1.77, "onset_of_direct_absorption_at_10_per_μm_eV": 3.61, "direct_absorption_at_589_nm_per_μm": 0, "efficiency_of_an_ideal_solar_cell_0.5_μm_thick_by_direct_absorption_percent": 0.5}, "ground_state": {"method": "r²SCAN", "program": "dft", "energy_above_hull_meV_per_atom": 25, "magnetic_order": "none"}, "notes_on_the_results": {"notes": ["Every transition is moved up by 0.57 eV, which makes the least direct gap 3.50 eV, as in HSE06. The band gap in HSE06 is 1.75 eV, and without phonons nothing is absorbed between the two.", "The transition across r²SCAN's least direct gap, at Γ, is allowed: its Kane energy 2|p|²/m is 3.38 eV, as a mean over polarisations (0.00 across c and 10 along c). Another strong transition lies only 0.11 eV higher, and isn't counted.", "The polarisations' onsets lie close together: their spread, from where one reaches 1 per μm to where all do, is 0.04 eV.", "Up to 11 eV, the mean ε₂, smoothed by 0.1 eV, has peaks of 9.5 at 4.2 eV, 10 at 4.7 eV and 11 at 6.4 eV.", "The mean index rises by 0.1466 from 656 to 486 nm, for an Abbe number of 12.0, which doesn't count, since with phonons the crystal would absorb some of that light across its indirect gap.", "Sunlight (AM1.5G) offers 21.1 mA/cm² above the band gap of 1.75 eV, of which a film 500 nm thick on a mirror, with no reflection at its front, absorbs 0.4 by direct transitions. With only the radiative loss of a perfect absorber with that gap, a film's efficiency would be 0.5%. With so indirect a gap a real film also absorbs with a phonon's help, as silicon does, and could be far more efficient.", "The remaining notes are on the crystal's structure and ground state.", "The crystal lies 25 meV per atom above another structure of this formula, one built by analogy in space group Pnma."]}, "run_times": {"this_property": ["HSE06 single point with band energies (8 atoms, 5×5×5 k-mesh, bands at 5 k-points): 25 s on 16 vCPUs (AMD EPYC).", "r²SCAN single point with independent-particle optics (8 atoms, 147 k-points, 99 bands, k·p interpolation between the k-points): 41 s on 4 vCPUs (Intel Xeon).", "r²SCAN single point with independent-particle optics (8 atoms, 147 k-points, 1 k-point for the optics, 26 empty bands): 7 s on 4 vCPUs (AMD EPYC).", "Together these used 9.9 vCPU-minutes."]}}